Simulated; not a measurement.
{"material": "amorphous SiO₂/largely crystalline HfO₂ with an oxide layer of 75% Ta and 25% Sc", "family": "dipole layers between amorphous silica and largely crystalline hafnia", "design": {"dopant": "Sc", "codopant": "Ta", "share": 75}, "added_cations_1e14_per_cm2": {"Sc": 1.81, "Ta": 5.44}, "method": "Learned potentials made this structure. NEP89 quenched the two films, and PET-MAD relaxed them, and then, with every mass set to 25 u, melted the middle of the stack at 5000 K, held it at 3200 K for 4.5 ps, cooled it to 1400 K in 9 ps and then to 100 K, and relaxed it. r²SCAN at 500 eV (PAW, Γ point, dipole correction) then relaxed it for up to 12 steps, towards 0.12 eV/Å. Atoms tagged 0 stayed where the potentials put them, and those tagged 2 moved as one body. The undoped stacks' and crystalline oxides' values were calculated beforehand in the DFT code, with the same PAW files. A threshold shift is the vacuum step of a blank, which is the same stack with a layer of HfO₂, less this stack's.", "check_against_measurements": "This method missed its check: for six elements, differences between mean shifts were 0.32 V off, where 0.25 was allowed and predicting no change gives 0.44. That supports a large change's direction, and not its size. The other quantities are unchecked. Measured with Sc alone, in other stacks: −0.05 V for a whole film of its oxide, with fixed charge taken out (Adachi et al., ECS Transactions 11(4), 157, 2007).", "limits": "There is no silicon channel, gate metal or fixed charge, and the layer was put at the interface by hand. The potentials have no explicit long-range electrostatics. PET-MAD's energies favour large dipoles more than r²SCAN's do, so it probably exaggerates differences between layers. The slab's free faces can set its gap. The melt's height is fixed by an assumed volume for each oxide, which the added thickness mostly repeats.", "note": "This is one small glass. Its step scatters from glass to glass by 0.6 to 1.2 V, depending on the layer, so only the mean of many is a prediction. A state's shares are as the DFT code divides it among the atoms, and another division would give other shares.", "zero_of_the_shifts": "The blank only adds HfO₂ to HfO₂, which should shift nothing, yet its vacuum step lies 0.26 ± 0.05 V from that of the stack with no layer, for an unknown cause. So the zero of these shifts is unsure by about that much, and those from the blank were mostly more negative than the measured ones. This layer's mean shift is negative from the blank and positive from the stack with no layer, so the calculation doesn't show which way it moves a threshold.", "threshold_shift_of_all_cells_V": {"mean": -0.075, "standard_error": 0.071, "cells": 124, "mean_from_the_stack_with_no_layer": 0.193}, "r2SCAN": {"vacuum_step_hafnia_less_silica_eV": -1.138, "slab_gap_eV": 3.888, "highest_filled_state_shares": {"Si": 0.0, "O": 0.95, "Hf": 0.05, "Ta": 0.0, "Sc": 0.0}, "lowest_empty_state_shares": {"Si": 0.0, "O": 0.34, "Hf": 0.13, "Ta": 0.51, "Sc": 0.02}, "threshold_shift_V": -0.64, "largest_force_left_eV_per_angstrom": 0.085, "dopants": {"Sc": {"effective_coordination_number": 4.79, "oxygen_bond_angstrom": 2.086, "share_of_its_oxygens_on_Si": 0.33, "share_of_its_oxygens_on_Hf": 0.33}, "Ta": {"effective_coordination_number": 4.76, "oxygen_bond_angstrom": 1.923, "share_of_its_oxygens_on_Si": 0.04, "share_of_its_oxygens_on_Hf": 0.77}}, "Si_O_Si_bridges": 45, "oxygens_on_one_Si": 6, "O_O_bonds": 0}, "structure_from_the_learned_potentials": {"cell_angstrom": [10.5, 10.5, 30.0], "elements": "Si O O Si O O O O O O O O O O Si O O O O Si O Si O Si O O O Si O O Si O Si Si O O O O O Si O O Si Si Si Si Si O O O O O O Si Si O O O Si Si Si Si O O O O O O Si Si O O O O O Hf O O Hf Hf O O O Hf Hf O Hf O Hf O O Hf O O O O O O O O O O Hf Hf O Hf O Hf Hf Hf O O Hf O O O O O O O O Hf O O O O O O Hf O O Hf O Hf Hf O Hf O Hf Hf Hf O O O Ta O O O O O O Ta O O O O O Ta O Sc Ta O O Ta O O O O Ta Sc", "tags": "01100000110010110111111101010010011001101110101111100110110000110000011012222112121222122211122222122121112111112111221112112121122211112221212211111111111111111111111111", "positions_angstrom": [[5.218, 5.362, 8.246], [1.958, 8.272, 12.856], [9.262, 3.173, 9.438], [4.324, 3.213, 6.357], [1.137, 1.319, 6.173], [6.629, 0.207, 6.375], [0.399, 10.289, 8.327], [4.559, 6.758, 7.687], [3.167, 4.358, 10.185], [3.492, 1.704, 11.973], [2.836, 3.386, 5.715], [2.194, 7.564, 6.903], [0.808, 8.523, 10.388], [7.838, 1.337, 8.493], [1.83, 3.678, 9.514], [8.773, 5.568, 10.288], [4.456, 1.588, 6.486], [6.54, 7.922, 11.059], [7.139, 5.791, 12.415], [9.065, 0.308, 12.482], [5.539, 5.284, 9.797], [4.059, 10.16, 9.55], [2.95, 0.83, 9.552], [6.382, 2.754, 12.203], [0.028, 6.51, 5.755], [7.722, 9.922, 12.127], [10.154, 7.907, 7.908], [1.021, 9.134, 11.903], [5.563, 3.87, 5.481], [4.366, 4.037, 7.78], [2.304, 1.33, 10.946], [4.326, 9.26, 6.534], [7.028, 4.199, 6.183], [9.681, 4.709, 9.287], [8.834, 9.08, 9.796], [3.38, 8.829, 8.899], [7.637, 2.713, 6.391], [4.633, 10.03, 11.084], [5.814, 1.361, 12.896], [1.472, 2.885, 6.452], [4.494, 6.23, 11.83], [8.952, 7.552, 11.903], [8.694, 5.973, 11.834], [0.607, 7.782, 6.585], [4.497, 4.837, 10.957], [0.201, 0.11, 6.706], [8.022, 8.656, 11.151], [5.142, 3.748, 11.93], [1.643, 0.098, 11.666], [7.39, 3.273, 13.313], [4.165, 10.248, 13.778], [1.792, 2.91, 8.043], [9.182, 0.542, 6.394], [5.938, 6.894, 12.17], [8.329, 1.96, 9.93], [9.522, 5.233, 7.804], [7.0, 2.444, 10.736], [1.37, 2.571, 10.607], [10.381, 8.952, 9.14], [7.81, 1.194, 6.891], [5.103, 0.162, 6.927], [3.623, 8.076, 7.474], [0.761, 4.876, 9.593], [9.213, 1.192, 11.094], [5.194, 0.178, 8.535], [0.514, 9.245, 5.87], [6.644, 5.122, 7.478], [0.252, 3.848, 5.978], [9.777, 5.136, 6.217], [4.499, 0.505, 12.396], [3.91, 2.73, 14.854], [8.309, 4.967, 5.495], [1.372, 9.441, 15.606], [5.375, 8.509, 22.694], [5.376, 5.79, 22.51], [1.878, 7.044, 24.092], [1.877, 5.79, 22.51], [3.59, 2.511, 17.819], [8.896, 5.474, 20.053], [5.373, 1.789, 24.083], [8.492, 3.55, 18.742], [3.623, 0.496, 24.448], [4.951, 7.15, 18.881], [7.124, 9.626, 22.98], [0.125, 4.381, 22.997], [1.872, 3.264, 22.701], [5.262, 0.16, 20.402], [7.122, 2.936, 24.517], [8.872, 1.789, 24.086], [8.875, 3.267, 22.705], [8.46, 3.18, 15.951], [4.228, 3.078, 19.605], [7.254, 4.478, 20.901], [7.124, 8.19, 24.514], [1.868, 0.54, 22.496], [8.879, 5.795, 22.516], [8.872, 0.542, 22.497], [1.877, 8.511, 22.693], [10.036, 1.834, 20.419], [0.123, 2.935, 24.519], [5.373, 0.538, 22.496], [5.727, 7.488, 13.692], [3.625, 4.379, 22.99], [1.442, 1.507, 20.601], [0.161, 9.607, 20.869], [5.879, 5.938, 20.133], [3.626, 8.192, 24.512], [1.861, 8.848, 20.027], [8.419, 4.564, 14.411], [8.982, 1.315, 15.892], [2.335, 8.786, 18.028], [3.668, 1.476, 20.639], [5.376, 7.042, 24.092], [1.665, 0.302, 19.066], [3.727, 4.739, 20.755], [3.586, 9.428, 20.831], [7.122, 0.494, 24.453], [3.628, 5.747, 24.465], [5.77, 2.973, 16.471], [10.09, 7.136, 20.159], [7.167, 9.943, 20.825], [3.626, 9.627, 22.976], [7.452, 7.117, 20.68], [2.344, 6.933, 19.756], [7.126, 5.747, 24.47], [3.538, 0.378, 16.313], [8.876, 8.513, 22.702], [4.134, 7.986, 15.922], [7.123, 4.251, 17.407], [5.375, 3.263, 22.698], [0.133, 5.748, 24.473], [1.872, 1.789, 24.084], [1.752, 6.77, 16.32], [8.207, 1.933, 19.744], [8.792, 8.579, 20.392], [7.561, 5.885, 18.52], [0.127, 9.629, 22.978], [0.12, 0.494, 24.453], [8.878, 7.046, 24.098], [3.364, 7.006, 17.731], [7.125, 4.381, 22.995], [2.745, 5.076, 18.134], [3.623, 2.936, 24.514], [0.13, 8.192, 24.512], [3.833, 3.712, 16.412], [6.82, 8.176, 16.415], [0.26, 5.208, 18.557], [9.088, 1.07, 13.909], [7.033, 5.51, 15.553], [9.85, 5.33, 15.664], [8.492, 8.906, 18.454], [1.719, 5.113, 19.98], [4.568, 5.587, 16.32], [1.914, 3.905, 15.943], [0.131, 4.566, 20.918], [7.111, 0.296, 15.864], [8.222, 0.917, 18.008], [7.121, 9.757, 17.522], [0.321, 1.111, 16.646], [5.114, 1.244, 15.266], [1.881, 0.009, 17.017], [6.099, 1.938, 19.902], [9.559, 5.133, 12.869], [0.859, 5.242, 16.707], [5.564, 4.373, 18.746], [10.161, 9.63, 12.619], [5.581, 10.026, 18.462], [2.028, 3.21, 19.762], [5.724, 7.007, 15.511], [2.851, 8.845, 14.504]]}, "structure_after_r2SCAN": {"cell_angstrom": [10.5, 10.5, 30.0], "elements": "Si O O Si O O O O O O O O O O Si O O O O Si O Si O Si O O O Si O O Si O Si Si O O O O O Si O O Si Si Si Si Si O O O O O O Si Si O O O Si Si Si Si O O O O O O Si Si O O O O O Hf O O Hf Hf O O O Hf Hf O Hf O Hf O O Hf O O O O O O O O O O Hf Hf O Hf O Hf Hf Hf O O Hf O O O O O O O O Hf O O O O O O Hf O O Hf O Hf Hf O Hf O Hf Hf Hf O O O Ta O O O O O O Ta O O O O O Ta O Sc Ta O O Ta O O O O Ta Sc", "tags": "01100000110010110111111101010010011001101110101111100110110000110000011012222112121222122211122222122121112111112111221112112121122211112221212211111111111111111111111111", "positions_angstrom": [[5.218, 5.362, 8.246], [1.806, 8.319, 12.894], [9.111, 3.259, 9.497], [4.324, 3.213, 6.357], [1.137, 1.319, 6.173], [6.629, 0.207, 6.375], [0.399, 10.289, 8.327], [4.559, 6.758, 7.687], [3.114, 4.379, 10.16], [3.466, 1.719, 11.856], [2.836, 3.386, 5.715], [2.194, 7.564, 6.903], [0.773, 8.523, 10.4], [7.838, 1.337, 8.493], [1.777, 3.689, 9.509], [8.716, 5.709, 10.216], [4.456, 1.588, 6.486], [6.501, 7.916, 10.94], [7.097, 5.879, 12.41], [8.912, 0.35, 12.448], [5.521, 5.258, 9.797], [4.038, 10.169, 9.526], [2.895, 0.804, 9.499], [6.266, 2.739, 12.114], [0.028, 6.51, 5.755], [7.602, 9.952, 12.022], [10.154, 7.907, 7.908], [0.923, 9.18, 11.902], [5.563, 3.87, 5.481], [4.366, 4.037, 7.78], [2.247, 1.323, 10.885], [4.326, 9.26, 6.534], [7.028, 4.199, 6.183], [9.618, 4.752, 9.3], [8.818, 9.109, 9.745], [3.38, 8.829, 8.899], [7.637, 2.713, 6.391], [4.604, 10.016, 11.05], [5.712, 1.38, 12.869], [1.472, 2.885, 6.452], [4.439, 6.276, 11.765], [8.888, 7.638, 11.888], [8.656, 6.064, 11.772], [0.607, 7.782, 6.585], [4.434, 4.862, 10.937], [0.201, 0.11, 6.706], [7.959, 8.694, 11.068], [5.056, 3.794, 11.947], [1.606, 0.113, 11.655], [7.395, 3.268, 13.077], [4.015, 10.269, 13.694], [1.792, 2.91, 8.043], [9.182, 0.542, 6.394], [5.87, 6.966, 12.103], [8.212, 2.001, 9.926], [9.522, 5.233, 7.804], [6.792, 2.386, 10.621], [1.306, 2.563, 10.57], [10.381, 8.952, 9.14], [7.81, 1.194, 6.891], [5.103, 0.162, 6.927], [3.623, 8.076, 7.474], [0.698, 4.874, 9.619], [9.092, 1.272, 11.098], [5.194, 0.178, 8.535], [0.514, 9.245, 5.87], [6.644, 5.122, 7.478], [0.252, 3.848, 5.978], [9.777, 5.136, 6.217], [4.428, 0.507, 12.334], [3.541, 2.708, 14.65], [8.309, 4.967, 5.495], [0.824, 9.358, 15.539], [4.893, 8.408, 22.449], [4.894, 5.689, 22.265], [1.396, 6.943, 23.846], [1.396, 5.69, 22.265], [3.214, 2.426, 17.505], [8.551, 5.524, 19.725], [4.891, 1.688, 23.838], [8.178, 3.673, 18.408], [3.141, 0.395, 24.203], [4.558, 7.132, 18.743], [6.642, 9.526, 22.735], [-0.356, 4.28, 22.752], [1.39, 3.163, 22.456], [4.756, 0.074, 20.162], [6.64, 2.835, 24.272], [8.39, 1.688, 23.841], [8.393, 3.166, 22.46], [8.112, 3.289, 15.734], [3.768, 2.981, 19.34], [6.957, 4.254, 20.588], [6.642, 8.089, 24.269], [1.386, 0.439, 22.252], [8.397, 5.694, 22.271], [8.39, 0.441, 22.252], [1.395, 8.41, 22.448], [9.514, 1.844, 20.217], [-0.359, 2.834, 24.274], [4.891, 0.437, 22.251], [5.62, 7.63, 13.579], [3.143, 4.278, 22.745], [0.919, 1.446, 20.361], [-0.328, 9.601, 20.658], [5.526, 5.873, 19.841], [3.145, 8.091, 24.267], [1.337, 8.715, 19.814], [8.162, 4.688, 14.201], [8.548, 1.409, 15.815], [1.948, 8.739, 17.866], [3.156, 1.394, 20.372], [4.894, 6.942, 23.848], [1.112, 0.204, 18.869], [3.24, 4.591, 20.533], [3.076, 9.338, 20.59], [6.64, 0.393, 24.208], [3.146, 5.646, 24.22], [5.402, 2.977, 16.227], [9.712, 7.203, 19.869], [6.599, 9.732, 20.609], [3.144, 9.526, 22.731], [7.116, 7.001, 20.421], [1.95, 6.83, 19.54], [6.644, 5.646, 24.225], [2.991, 0.249, 15.995], [8.394, 8.412, 22.457], [3.824, 8.002, 15.8], [6.707, 4.282, 17.1], [4.894, 3.162, 22.453], [-0.349, 5.647, 24.228], [1.39, 1.688, 23.839], [1.464, 6.766, 16.105], [7.686, 2.298, 19.664], [8.343, 8.621, 20.166], [7.064, 5.898, 18.27], [-0.355, 9.528, 22.733], [-0.362, 0.393, 24.208], [8.396, 6.945, 23.853], [2.997, 6.983, 17.549], [6.643, 4.28, 22.75], [2.395, 5.007, 17.892], [3.141, 2.836, 24.269], [-0.352, 8.091, 24.267], [3.451, 3.732, 16.183], [6.484, 8.222, 16.335], [-0.106, 5.249, 18.321], [8.826, 1.06, 13.884], [6.705, 5.558, 15.335], [9.498, 5.47, 15.517], [8.153, 9.058, 18.256], [1.317, 5.015, 19.764], [4.285, 5.592, 16.154], [1.546, 3.92, 15.67], [-0.319, 4.542, 20.664], [6.703, 0.331, 15.689], [7.642, 1.114, 17.882], [6.723, 9.899, 17.386], [-0.121, 1.168, 16.538], [4.709, 1.226, 15.167], [1.366, -0.015, 16.859], [5.608, 1.864, 19.737], [9.497, 5.182, 12.776], [0.537, 5.262, 16.484], [5.165, 4.278, 18.535], [10.06, 9.729, 12.562], [5.09, 10.071, 18.195], [1.535, 3.112, 19.434], [5.445, 7.081, 15.372], [2.549, 9.032, 14.556]]}, "run_times": ["melt and quench of 2 cells with the learned potential PET-MAD, 64 runs (170 atoms): 2,195 to 5,505 s each on 4 vCPUs (AMD EPYC, Intel Xeon).", "r²SCAN relaxation, 126 runs (170 atoms): 146 to 971 s each on 16 vCPUs (AMD EPYC, Intel Xeon).", "HSE06 single point, 4 runs (170 atoms): 446 to 531 s each on 16 vCPUs (AMD EPYC)."]}